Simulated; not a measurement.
{"formula": "Rb3Ce2ZrS6", "space_group": "C2/m", "property": "electric field gradients and quadrupole couplings", "method": {"name": "r²SCAN+rVV10", "program": "dft", "known_error": "In our tests on 74 crystals, none a known magnet or with a U, 83 quadrupole couplings lay typically 10% from the measured ones, but small ones can be far off, and in four salts with nearly degenerate d orbitals Fe's Mössbauer splittings were mostly 1.6 to 3 times too large."}, "notes": ["The gradients are for atoms at rest. Vzz is the tensor's principal value of largest size. A coupling is the size of eQVzz/h, for the isotope's tabulated quadrupole moment Q (Stone, IAEA, INDC(NDS)-0833, 2021). A site's number counts its element's sites in the structure's order.", "Spin–orbit coupling is left out, which can move the gradients at and beside Ce. In our tests it moved some heavy elements' by next to nothing, and Bi's in Bi₂Se₃ by over half.", "The gradients are those of the magnetic state, whose order, uneven filling of the orbitals or slight distortion can give a site a gradient or an asymmetry that the structure's symmetry forbids. Where it makes a site's atoms differ, the largest is given. An NQR line leaves out the hyperfine field of that order, which would split it.", "The remaining notes are on the crystal's structure and ground state.", "r²SCAN leaves the 4f electron of trivalent Ce at the Fermi level, which can make an insulator a metal. A partly filled 4f shell has several states in r²SCAN, and a calculation can end in one that is up to 0.1 eV per atom above the lowest.", "r²SCAN+rVV10 can give a metal moments that are too large, or that the real one lacks, and can choose the wrong order."], "caution": "Some of these results are doubtful; see the notes after them.", "values": {"sites": {"Rb1": {"Vzz_1e21_V_per_m2": -6.96, "asymmetry": 0.12, "Vzz_axis": "at 38° to its shortest bond (to S)", "isotope": "87Rb", "quadrupole_coupling_size_MHz": 22.5, "highest_NQR_line_MHz": 11.3}, "Rb2": {"Vzz_1e21_V_per_m2": -6.44, "asymmetry": 0.02, "Vzz_axis": "at 37° to its shortest bond (to S)", "isotope": "87Rb", "quadrupole_coupling_size_MHz": 20.8, "highest_NQR_line_MHz": 10.4}, "Ce": {"Vzz_1e21_V_per_m2": null}, "Zr": {"Vzz_1e21_V_per_m2": -4.75, "asymmetry": 0.01, "isotope": "91Zr", "quadrupole_coupling_size_MHz": 20.2, "highest_NQR_line_MHz": 6.07}, "S1": {"Vzz_1e21_V_per_m2": 2.23, "asymmetry": 0.11, "isotope": "33S", "quadrupole_coupling_size_MHz": 3.74, "highest_NQR_line_MHz": 1.88}, "S2": {"Vzz_1e21_V_per_m2": 2.18, "asymmetry": 0.12, "isotope": "33S", "quadrupole_coupling_size_MHz": 3.66, "highest_NQR_line_MHz": 1.83}}}, "structure": {"cell": {"a": 7.091, "b": 12.287, "c": 7.967, "beta": 107.32}, "sites": [["Rb", "2a", 0, 0, 0], ["Rb", "4g", 0, 0.3305, 0], ["Ce", "4h", 0, 0.1663, 0.5], ["Zr", "2d", 0, 0.5, 0.5], ["S", "4i", 0.2544, 0, 0.6965], ["S", "8j", 0.2208, 0.3443, 0.6953]], "relaxed_in": "r²SCAN+rVV10", "starting_structure": "a calculated one from the Alexandria database"}, "ground_state": {"method": "r²SCAN+rVV10", "program": "dft", "energy_above_hull_meV_per_atom": 47, "magnetic_order": "ferromagnetic", "kind_of_order_is_decided_in_this_method": false}, "notes_on_the_results": {"notes": ["In 10²¹ V/m², Vzz comes out as +4.68 (asymmetry 0.04) at Ce. That isn't given as a value, since the f shell may be partly filled, and this calculation can't be relied on for which of its orbitals are filled.", "At Zr, S1 and S2, a coarser mesh of k-points may change the gradient by up to a quarter, or by 0.04 × 10²¹ V/m² where it is small.", "The remaining notes are on the crystal's structure and ground state.", "The magnetic order is undecided, since an order that lay near or below parallel spins in rougher runs has no final run on this structure."]}, "run_times": {"this_property": ["r²SCAN+rVV10 single point with electric field gradients, with its SCF unconverged, 4 runs (24 atoms, spin-polarised): from 16 min to 48 min (both of those: 160 k-points) on 16 vCPUs, summing to 1.8 h.", "r²SCAN+rVV10 single point with electric field gradients, 2 runs (24 atoms, spin-polarised): 19 min (160 k-points) and 59 min (336 k-points) on 32 vCPUs.", "Together these used 71 vCPU-hours."]}}